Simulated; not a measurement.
{"step": "Ni(CO)3* → Ni(CO)2* + CO*", "face": "Ni₂Al₃(10-11)", "about": "Part of a network of reactions for the thermal atomic layer deposition of Ni2Al3 on itself. The slab was cut from the crystal at rev-vdW-DF2's lattice (a = 4.023, c = 4.895 Å), and is 8.5 Å thick, with its lowest 56% of atoms held and Al outermost. In rev-vdW-DF2 it had the lowest surface energy of 27 endings of 9 low-index faces that aren't polar, each in its smallest cell, at chemical potentials midway between those of the film's equilibria with its two neighbouring solids. In rev-vdW-DF2's tests of this slab with Cl, CO and an adatom, a finer k-mesh than the energies' moved an energy of adsorption by up to 0.01 eV (0.9%), a wider cell (where the site was the same) by 0.01 eV (0.9%), and more held layers by 0.04 eV (2.9%), where the percentages are of those energies' mean size.", "method": "Plane-wave PAW DFT in our DFT code. rev-vdW-DF2 made the structures and vibrations, from starts that learned potentials proposed, and r²SCAN+rVV10, optB88-vdW and RPBE are single points on those structures. optB88-vdW is close kin to rev-vdW-DF2, so their agreement shows little, and RPBE has no dispersion, so it binds large fragments too weakly. A star marks what is adsorbed. Each fragment is alone in its cell on a clean face, where a film that grows is crowded and rough. Energies are electronic, with no zero-point energy unless they say so. The slab is Al60Ni30, with its lowest 50 atoms held, in a cell of 1.21 nm² by 25 Å, with a dipole correction. Its k-mesh is 2×2 shifted for structures and 3×3 for energies, which are extrapolated from a Gaussian smearing of 0.2 eV. Each energy had a search for lower electronic states. rev-vdW-DF2's also tested for a magnet, and the other methods have spin only where it found one. Wavenumbers are with the slab held still, so by the reduced mass the stretch of a bond to one of its atoms is too low, by up to about half where that atom is much the lighter. Reactants and products are each at their lowest found, and apart, from runs that aren't among those timed here. Atoms count as bonded within 1.22 times the sum of their covalent radii plus 0.1 Å, and hollows of different stacking aren't told apart.", "search": "The learned potential PET-MAD began 18 scans and 40 guesses with the bonds half made, and refined the lowest, which it also tried at 24 other places. Another learned potential climbed from 32 copies of the lowest tops. DFT tried 4 of the lowest paths, and a lower one may exist. Moves between sites and conformers are taken to be faster than the step. One calculator jumped between all these structures, which is the likely cause of any warning on its trajectory's energy.", "known_errors": ["Against 15 barriers of small molecules on Ru, Rh, Ir and NiAl, derived from measurements (three are those of functionals that match molecular beams, one of them RPBE), the mean absolute error was 0.41 eV (46% of the mean size) in rev-vdW-DF2, 0.50 (55%) in r²SCAN+rVV10, 0.35 (39%) in optB88-vdW and 0.16 (18%) in RPBE. On average rev-vdW-DF2 put the 7 from the gas 0.56 eV (77%) too low, the 5 splittings on the surface 0.29 eV (31%) too low and the 3 recombinations 0.28 eV (22%) too high. In rev-vdW-DF2, 29 differences between them of over 0.2 eV (0.87 on average) were 58% off, and 86% had the right sign. So rev-vdW-DF2 missed our pass mark (0.2 eV and 25%, with differences under 50% off and 85% right in sign). RPBE met it. Trends between faces are barely tested. No measured case had a halogen, a precursor or a large ligand, or was on Mo or a silicide.", "In all 26 whole reactions that were checked against tabulated enthalpies (of metal halides, carbonyls and RuO₄), all four methods put the way from the gaseous precursor to the film too far uphill, by a mean 1.6 to 1.9 eV a molecule (47% to 57% of the mean size). Their spread doesn't show this error, and how it's shared among the steps is unknown.", "A random 162 steps were searched again on PET-MAD alone, about three times as hard and from another seed. In rev-vdW-DF2 its top was over 0.1 eV lower (about 14% of a typical barrier) in 24, and that much higher in 11. Only 10 of the lower ones were converged saddles that lead to the products, and those were at most 0.5 eV lower.", "As a test of the program alone, VASP made r²SCAN+rVV10 single points on the same structures for 1099 steps of smaller fragments without spin. Its barriers differed from our DFT code's by a mean 0.004 eV (0.6% of their mean size), and by at most 0.03."], "outcome": "The top is a saddle that was converged on DFT's forces, with a negative curvature along its mode. DFT relaxations from its two sides gave the structures before and after it. Those could stop at 0.05 eV/Å, so either may be a shelf and no true minimum. The Ni–C distance is already 2.51 Å in the minimum before this saddle, as such a bond is stretched in the reactant too.", "top_above_the_reactants_eV": {"rev-vdW-DF2": 0.26, "r²SCAN+rVV10": 0.33, "optB88-vdW": 0.27, "RPBE": 0.19, "range": "0.14 eV, 53% of their mean size (0.07 eV without RPBE)"}, "reaction_energy_eV": {"rev-vdW-DF2": -0.75, "r²SCAN+rVV10": -0.86, "optB88-vdW": -0.79, "RPBE": -0.78, "range": "0.11 eV, 14% of their mean size (0.11 eV without RPBE)", "signs": "agree"}, "rates": {"about": "By transition-state theory, at kT/h over the highest in free energy of the top and the two sides, with no tunnelling, diffusion or count of equivalent paths. Where two fragments meet, a constant is per site, and is to be multiplied by both coverages. The adsorbate's atoms vibrate harmonically on a rigid slab, with imaginary modes and those under 50 cm⁻¹ raised to that, which understates the entropy of what is loosely bound.", "°C": [200, 300, 400], "forward": {"rev-vdW-DF2_zero_point_change_to_the_top_eV": -0.02, "rev-vdW-DF2_prefactor_over_the_top_at_300_°C_per_s": "6.4e+12", "log10_rate_constant_per_s": {"rev-vdW-DF2": [10.2, 10.6, 11.0], "r²SCAN+rVV10": [9.4, 10.0, 10.5], "optB88-vdW": [10.1, 10.6, 10.9], "RPBE": [10.9, 11.3, 11.5], "range": [1.5, 1.3, 1.0], "range_without_RPBE": [0.8, 0.6, 0.5]}}, "backward": {"rev-vdW-DF2_zero_point_change_to_the_top_eV": -0.03, "rev-vdW-DF2_prefactor_over_the_top_at_300_°C_per_s": "1.2e+13", "log10_rate_constant_per_s": {"rev-vdW-DF2": [2.5, 4.4, 5.7], "r²SCAN+rVV10": [0.6, 2.8, 4.4], "optB88-vdW": [2.0, 4.0, 5.4], "RPBE": [2.9, 4.7, 6.0], "range": [2.3, 1.9, 1.6], "range_without_RPBE": [1.9, 1.6, 1.3]}}}, "in_rev-vdW-DF2": {"apart": {"Ni(CO)3*": "Ni to 4 Al; C to 4 Al; O to 2 Al", "Ni(CO)2*": "Ni to 4 Al", "CO*": "C to 4 Al; O to 2 Al"}, "along_the_path": {"before": {"eV_against_the_top_on_the_structures_mesh": -0.08, "parting_Ni1–C4_Å": 2.51, "bonded": "Ni to 4 Al; C to 4 Al; O to 2 Al"}, "top": {"eV_against_the_top_on_the_structures_mesh": 0.0, "parting_Ni1–C4_Å": 2.67, "bonded": "Ni to 4 Al; C to 4 Al; O to 2 Al"}, "after": {"eV_against_the_top_on_the_structures_mesh": -0.14, "parting_Ni1–C4_Å": 3.12, "bonded": "Ni to 4 Al and 1 Ni; C to 4 Al; O to 1 Al"}}, "at_the_top": {"bonds_to_the_slab_Å": {"Ni1–Al(s)": [2.48, 2.5, 2.53, 2.59], "C4–Al(s)": [1.99, 2.01, 2.18, 2.22], "O5–Al(s)": [1.87, 2.36]}, "own_bonds_Å": {"Ni1–C2": 1.77, "C2–O3": 1.16, "C4–O5": 1.41, "Ni1–C6": 1.78, "C6–O7": 1.16}, "bader_charge_e": -3.63, "bader_charges_e": {"Ni1": -0.44, "C2": 0.76, "O3": -1.11, "C4": -1.33, "O5": -1.25, "C6": 0.86, "O7": -1.12}, "work_function_eV": {"clean": 3.87, "with_it": 4.44}, "largest_move_of_a_slab_atom_Å": 0.32, "wavenumbers_cm-1": "115i 35 52 63 88 109 130 140 281 311 345 361 391 421 465 488 499 526 961 1945 1985", "structure_Å": "Ni1 0.00 0.00 1.50; C2 0.03 -1.49 2.46; O3 0.10 -2.36 3.23; C4 2.51 0.61 0.81; O5 3.51 1.19 1.60; C6 -0.25 1.38 2.60; O7 -0.37 2.22 3.39; Al(s) 1.05 1.65 -0.11; Al(s) -1.18 -1.82 0.09; Al(s) -1.72 1.08 0.08; Al(s) 1.75 -1.07 0.08; Al(s) 4.28 -0.32 -0.03; Al(s) 3.71 2.35 0.15"}}, "doubts": ["Some of these results are doubtful; see the notes after them."], "notes_on_the_results": {"doubts": ["Ni(CO)3* is 0.18 eV higher in rev-vdW-DF2 in the lowest pose found with no bond past the usual limit."]}, "run_times": ["a search for a fragment's poses with the learned potential PET-MAD (97 atoms): 965 s on 16 vCPUs (AMD EPYC).", "a search for a step's saddles with the learned potential PET-MAD (97 atoms): 3,464 s on 16 vCPUs (Intel Xeon).", "rev-vdW-DF2 search for a saddle and its ends in our DFT code, with the learned potential PET-MAD choosing the steps, 5 runs (97 atoms): 371 to 776 s each on 16 vCPUs (AMD EPYC, Intel Xeon).", "rev-vdW-DF2 relaxation of a slab in our DFT code (90 atoms): 31 s on 16 vCPUs (AMD EPYC).", "rev-vdW-DF2 single point on a slab in our DFT code, with a search for lower electronic states, 3 runs (90 to 97 atoms): 43 to 650 s each on 16 vCPUs (AMD EPYC, Intel Xeon).", "r²SCAN+rVV10 single point on a slab in our DFT code, with a search for lower electronic states, 2 runs (90 to 97 atoms): 135 to 141 s each on 16 vCPUs (AMD EPYC).", "optB88-vdW single point on a slab in our DFT code, with a search for lower electronic states, 2 runs (90 to 97 atoms): 32 to 38 s each on 16 vCPUs (AMD EPYC).", "RPBE single point on a slab in our DFT code, with a search for lower electronic states, 2 runs (90 to 97 atoms): 35 to 42 s each on 16 vCPUs (AMD EPYC).", "searches for saddles and their ends with a learned potential, and not DFT (97 atoms): 11 s on one shared H100.", "rev-vdW-DF2 force constants of an adsorbate by finite differences in our DFT code, 2 runs (97 atoms): 248 to 993 s each on 16 vCPUs (AMD EPYC, Intel Xeon)."]}